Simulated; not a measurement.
{"formula": "Tl2UTe2O8", "space_group": "P-1", "property": "refractive index and optical absorption", "method": {"name": "r²SCAN by independent particles, moved to HSE06's gap, without excitons, local fields, phonons or spin–orbit coupling", "program": "dft", "known_error": "In our tests on 54 crystals with direct gaps over 1.2 eV, it missed the refractive index measured below the gap by 3% on average, while Abbe numbers were about a quarter too high, and absorption near the edge was often only half the measured."}, "notes": ["The onsets share the error of HSE06's gap.", "Coordinates of k are in the reciprocal axes of the conventional cell.", "The remaining notes are on the crystal's structure and ground state.", "Where empty 5f levels set the gap, that in r²SCAN can be far narrower than a hybrid functional's, and we haven't tested it against measurement.", "With spin–orbit coupling a gap in r²SCAN is usually too narrow, so it needn't be nearer the real one than the gap without."], "caution": "Some of these results are doubtful; see the notes after them.", "values": {"refractive_index_at_long_wavelengths": 2.04, "electronic_permittivity": 4.17, "refractive_index_at_589_nm": 2.11, "refractive_index_at_589_nm_by_polarisation": {"at 26° from b": 2.03, "at 45° from a": 2.11, "at 24° from c": 2.18}, "birefringence_at_long_wavelengths": 0.107, "birefringence_at_589_nm": 0.141, "abbe_number": 21, "onset_of_direct_absorption_at_1_per_μm_eV": 3.51, "onset_above_band_gap_eV": 0.23, "onset_of_direct_absorption_at_10_per_μm_eV": 3.85, "direct_absorption_at_589_nm_per_μm": 0, "efficiency_of_an_ideal_solar_cell_0.5_μm_thick_by_direct_absorption_percent": 1.4}, "structure": {"cell": {"a": 7.519, "b": 8.006, "c": 9.091, "alpha": 92.62, "beta": 108.17, "gamma": 108.26}, "sites": [["Tl", "2i", 0.0343, 0.413, 0.182], ["Tl", "2i", 0.2891, 0.4329, 0.5954], ["U", "2i", 0.1138, 0.9383, 0.2136], ["Te", "2i", 0.3344, 0.9063, 0.6327], ["Te", "2i", 0.3934, 0.287, 0.9832], ["O", "2i", 0.0113, 0.0821, 0.2983], ["O", "2i", 0.1643, 0.7885, 0.4316], ["O", "2i", 0.1718, 0.1404, 0.0461], ["O", "2i", 0.1811, 0.2997, 0.8098], ["O", "2i", 0.2184, 0.8016, 0.1247], ["O", "2i", 0.284, 0.7128, 0.7385], ["O", "2i", 0.4223, 0.1094, 0.377], ["O", "2i", 0.4279, 0.493, 0.1145]], "relaxed_in": "r²SCAN", "starting_structure": "a measured one from the Crystallography Open Database"}, "ground_state": {"method": "r²SCAN", "program": "dft", "energy_above_hull_meV_per_atom": 0, "magnetic_order": "none"}, "notes_on_the_results": {"notes": ["Every transition is moved up by 1.30 eV, which makes the least direct gap 3.30 eV, as in HSE06. That is also its band gap, to within 0.02 eV.", "The transition across r²SCAN's least direct gap, at a point near k = (0.3, −0.07, 0.06), is forbidden or nearly so: its Kane energy 2|p|²/m is under 0.01 eV. The first transition at that point whose mean Kane energy is 1 eV or more lies 2.86 eV higher.", "Some polarisation reaches 1 per μm at 3.42 eV, and at 3.77 eV all of them do, a spread of 0.35 eV. The first polarisation lies at 45° from a and the last at 39° from b, 74° apart.", "Up to 10 eV, the mean ε₂, smoothed, has peaks of 1.2 at 4.0 eV and 5.0 at 8.0 eV.", "Local fields, which are strong in a molecule or a molecular ion, would lower the index most along its bonds, and can halve the birefringence. With an empty 5f shell, the real absorption can begin far under HSE06's gap. UO₃'s begins about 1 eV under it (Wei et al., Chem. Sci. 16, 6744, 2025), and uranyl salts absorb from 2.5 eV (Skrodzki et al., Sci. Rep. 8, 11629, 2018), though our HSE06 gives UO₂F₂ a gap of 5.0 eV. If p, d or f levels of Tl, uranium and Te form a band edge, spin–orbit coupling mixes them, which can brighten a weak or forbidden transition, though not one that parity forbids, and can shrink the spread between polarisations. r²SCAN misplaces the f levels of uranium, so the transitions from or to them are unreliable.", "Spin–orbit coupling, which is left out, narrows the least direct gap by 0.15 eV, and may move the onsets by as much.", "A uranyl group also absorbs light from about 2.5 eV (Skrodzki et al., 2018, Sci. Rep. 8, 11629), by an excitation within the group, which a band gap leaves out."]}, "run_times": {"this_property": ["HSE06 single point with band energies (26 atoms, 3×3×3 k-mesh, bands at 9 k-points): 5.6 min on 32 vCPUs (AMD EPYC).", "r²SCAN single point with independent-particle optics, 2 runs (26 atoms, 36 k-points): 30 s (1 k-point for the optics, 65 empty bands) and 6.9 min (120 empty bands) on 16 vCPUs (AMD EPYC).", "Together these used 4.9 vCPU-hours."]}}